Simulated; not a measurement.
{"material": "Ir on β-Ga₂O₃(100)", "family": "contacts to zinc oxide and gallium oxide", "design": {"semiconductor": "beta-Ga2O3", "face": "(100)", "contact": "Ir"}, "name": "Ir on β-Ga₂O₃(100)", "semiconductor": "beta-Ga2O3", "semiconductor_face": "(100)", "contact": "Ir", "contact_structure": "fcc", "contact_space_group": "Fm-3m", "spin": "none, so any magnetic order is left out", "terminating_element": null, "segregated_element": null, "method": "Periodic cells of alternating semiconductor and contact, each with two interfaces and its own orientation of the contact, which takes the strain. The learned potential PET-MAD chose each cell's endings and arrangement. The DFT code then relaxed all but the semiconductor's middle in r²SCAN (PAW, 480 eV). A barrier joins r²SCAN's Fermi level to the bulk's HSE06 band edges through the electrostatic potential in that middle. It and the interface energy are means of the cell's two interfaces. The interface energy is against the bulk semiconductor and the strained contact, whose strain energy is the learned potential's, at the chemical potentials given, which are in the middle of any range that is left free, and against the pure element for any added atoms. That with no reservoir has each cell at the potentials that favour it least, of those that the two crystals allow. A relaxation has settled once its forces are under 0.12 eV/Å and the next step promises under 0.03 eV, or once they are under 0.35 eV/Å and two steps have gained under 0.03 eV.", "check_against_measurements": {"summary": "This method failed its comparison with measurements on such contacts. Against published electron barriers of 28 contacts on ZnO and β-Ga₂O₃, it was 0.57 eV off (root mean square), and 0.28 eV too low on average. The difference between two contacts was 0.75 eV off, which is worse than the 0.25 eV of predicting none, as it makes barriers vary with the metal far more than measured ones do. Compounds and interface energies are unchecked. That comparison came before the search was made to favour stoichiometric faces, and a rerun of most of its cases was still worse than predicting none. The calculated gaps of ZnO and β-Ga₂O₃ are only 2.50 and 4.19 eV, against a measured 3.35 (as quoted in Allen's thesis, University of Canterbury, 2008) and 4.88 (as quoted by Mock et al., Physical Review B 96, 245205, 2017), so hole barriers are probably too low. So these values are this method's, and aren't known to be a real contact's.", "properties": {}}, "notes": ["with one cell, the barrier is that of the arrangement found, and another search could give a different one", "every interface is clean and at 0 K; the search lets the outer 3 to 4 Å of each crystal mix, which for a reactive metal can take up most or all of the contact, as that may be only 11 Å thick", "the search is short and can miss the lowest arrangement, and the barriers have no image lowering or band bending", "the k-mesh is shifted to leave out the zone's centre, so states at a band's very edge aren't sampled; a negative barrier means that the Fermi level lies in the band, and its size is rough", "in choosing the cells, any more or less O than a stoichiometric face has was priced at whichever end of the semiconductor's range of chemical potentials favours it least"], "caution": "Some of these results are doubtful; see the notes after them.", "electron_barrier_eV": 0.61, "hole_barrier_eV": 3.57, "hse06_band_gap_eV": 4.19, "interface_energy_J_per_m2": 3.12, "interface_energy_with_no_reservoir_J_per_m2": 3.12, "values_are": "means over the cells", "cells_without_a_result": 0, "barrier_standard_error_eV": 0.27, "barrier_standard_error_is": "from the 0.27 eV by which such a contact's cells usually scatter", "chemical_potentials_against_the_elements_eV": {"Ga": -2.61, "O": -1.74, "Ir": 0.0}, "cells": [{"contact_face": "(110)", "contact_strains_percent": [3.1, -1.7], "area_angstrom2": 52.9, "formula": "Ga48Ir50O72", "electron_barrier_eV": 0.61, "hole_barrier_eV": 3.57, "interface_energy_J_per_m2": 3.12, "k_mesh": [4, 4, 1], "largest_force_eV_per_angstrom": 0.085, "relaxation_settled": true, "thickest_mixed_layer_angstrom": 0.0, "contact_atoms": 50, "contact_atoms_over_3.6_angstrom_from_the_semiconductors": 36, "structure_from_the_learned_potential": {"lattice_angstrom": [[3.038, 5.808, 0.0], [-6.077, 5.808, 0.0], [2.413, -0.318, 38.369]], "species": ["Ir", "Ir", "Ir", "Ir", "Ir", "Ir", "Ir", "Ir", "Ir", "Ir", "Ir", "Ir", "Ir", "Ir", "Ir", "O", "O", "O", "O", "Ga", "Ga", "O", "Ga", "O", "Ga", "Ga", "Ga", "O", "O", "O", "O", "O", "O", "Ga", "Ga", "Ga", "Ga", "Ga", "Ga", "O", "O", "O", "O", "O", "O", "O", "O", "O", "O", "O", "O", "Ga", "Ga", "Ga", "Ga", "Ga", "Ga", "O", "O", "O", "O", "O", "O", "Ga", "Ga", "Ga", "Ga", "Ga", "Ga", "O", "O", "O", "O", "O", "O", "O", "O", "O", "O", "O", "O", "Ga", "Ga", "Ga", "Ga", "Ga", "Ga", "O", "O", "O", "O", "O", "O", "Ga", "Ga", "Ga", "Ga", "Ga", "Ga", "O", "O", "O", "O", "O", "O", "O", "O", "O", "O", "O", "O", "Ga", "Ga", "Ga", "Ga", "Ga", "Ga", "O", "O", "O", "O", "O", "O", "Ga", "Ga", "Ga", "O", "Ga", "O", "Ga", "Ga", "O", "O", "O", "O", "Ir", "Ir", "Ir", "Ir", "Ir", "Ir", "Ir", "Ir", "Ir", "Ir", "Ir", "Ir", "Ir", "Ir", "Ir", "Ir", "Ir", "Ir", "Ir", "Ir", "Ir", "Ir", "Ir", "Ir", "Ir", "Ir", "Ir", "Ir", "Ir", "Ir", "Ir", "Ir", "Ir", "Ir", "Ir"], "cartesian_positions_angstrom": [[0.01, 2.936, -15.949], [-1.809, 6.418, -15.762], [-4.242, 5.252, -15.749], [-3.627, 9.882, -15.754], [0.614, 7.595, -15.77], [-0.274, 0.597, -14.435], [0.304, 5.27, -14.438], [-1.505, 8.739, -14.378], [-2.114, 4.134, -14.372], [-3.926, 7.53, -14.34], [0.017, 2.933, -13.343], [0.702, 7.604, -13.166], [-3.712, 9.873, -13.152], [-4.291, 5.207, -13.132], [-1.753, 6.456, -13.14], [-1.627, 7.346, -11.076], [-4.435, 4.312, -11.06], [-1.612, 1.563, -11.028], [1.613, 4.286, -11.014], [-3.066, 8.668, -10.882], [-3.016, 2.976, -10.87], [-4.57, 7.444, -10.893], [-0.004, 2.921, -10.846], [-1.513, 4.204, -10.856], [1.521, 5.831, -10.009], [-4.544, 5.853, -9.981], [-1.529, 5.81, -9.978], [-0.002, 0.044, -8.994], [0.007, 5.862, -8.992], [-3.037, 5.871, -8.954], [-3.012, 8.738, -8.952], [-0.03, 8.682, -8.944], [-0.0, 2.894, -8.931], [1.533, 2.915, -7.884], [-1.532, 2.92, -7.883], [-1.523, 8.729, -7.849], [-3.042, 11.549, -7.033], [0.002, 5.734, -7.033], [-3.039, 5.737, -7.017], [1.522, 4.525, -7.011], [-1.521, 4.525, -7.008], [-4.56, 4.531, -6.987], [1.517, 7.148, -6.901], [-4.554, 7.15, -6.898], [-1.518, 7.146, -6.885], [-3.038, 5.96, -5.058], [-0.001, 0.153, -5.065], [0.002, 5.957, -5.065], [-3.038, 8.578, -4.931], [0.0, 2.77, -4.931], [0.0, 8.578, -4.931], [-1.519, 7.369, -4.864], [-4.557, 7.369, -4.864], [-1.519, 1.561, -4.864], [-3.038, 4.38, -4.054], [-3.038, 10.188, -4.054], [0.0, 4.38, -4.054], [-1.519, 4.423, -3.02], [-4.557, 4.423, -3.02], [1.519, 4.423, -3.02], [-1.519, 7.234, -2.931], [-4.557, 7.234, -2.931], [1.519, 7.234, -2.931], [0.0, 7.276, -1.897], [-3.038, 7.276, -1.897], [0.0, 1.469, -1.897], [-1.519, 4.288, -1.087], [-1.519, 10.096, -1.087], [1.519, 4.288, -1.087], [0.0, 3.079, -1.02], [-3.038, 3.079, -1.02], [-3.038, 8.886, -1.02], [0.0, 5.69, -0.913], [-3.038, 5.69, -0.913], [-3.038, 11.498, -0.913], [-1.519, 4.504, 0.913], [-4.557, 4.504, 0.913], [1.519, 4.504, 0.913], [-1.519, 7.116, 1.02], [-4.557, 7.116, 1.02], [1.519, 7.116, 1.02], [0.0, 5.907, 1.087], [-3.038, 5.907, 1.087], [0.0, 0.099, 1.087], [-1.519, 2.918, 1.897], [-1.519, 8.726, 1.897], [1.519, 2.918, 1.897], [0.0, 2.961, 2.931], [-3.038, 2.961, 2.931], [-3.038, 8.769, 2.931], [0.0, 5.772, 3.02], [-3.038, 5.772, 3.02], [-3.038, 11.58, 3.02], [1.519, 5.814, 4.054], [-1.519, 5.814, 4.054], [-4.557, 5.814, 4.054], [0.0, 2.826, 4.864], [0.0, 8.634, 4.864], [-3.038, 8.634, 4.864], [-4.557, 7.424, 4.931], [-1.519, 1.616, 4.931], [-1.519, 7.424, 4.931], [1.52, 4.234, 5.058], [-1.521, 4.238, 5.066], [-1.517, 10.042, 5.066], [-0.001, 3.048, 6.886], [-3.04, 8.851, 6.898], [-3.035, 3.045, 6.902], [-3.036, 11.471, 6.988], [0.002, 5.668, 7.009], [-3.041, 5.668, 7.013], [1.52, 4.457, 7.016], [-4.556, 4.453, 7.032], [-1.522, 4.46, 7.032], [0.003, 1.466, 7.851], [0.015, 7.274, 7.882], [-3.051, 7.279, 7.883], [-1.518, 7.299, 8.929], [-1.49, 1.511, 8.946], [-4.583, 7.264, 8.949], [1.521, 4.324, 8.955], [-1.523, 4.329, 8.992], [-1.516, 10.146, 8.994], [0.013, 4.385, 9.979], [-3.049, 10.147, 9.984], [-3.038, 4.362, 10.009], [-0.01, 5.989, 10.859], [-1.52, 7.274, 10.842], [-3.029, 8.554, 10.892], [1.494, 7.214, 10.873], [-4.532, 7.331, 10.878], [-3.131, 5.909, 11.009], [0.096, 8.633, 11.033], [2.921, 5.884, 11.058], [0.115, 2.848, 11.074], [-3.292, 10.791, 13.125], [0.248, 3.731, 13.134], [-2.21, 2.587, 13.16], [-3.869, 6.12, 13.149], [-1.519, 7.252, 13.34], [0.612, 6.056, 14.364], [-3.65, 8.465, 14.339], [0.001, 1.451, 14.374], [-1.809, 4.921, 14.434], [-1.232, 9.593, 14.426], [-2.123, 2.594, 15.764], [-3.958, 6.116, 15.75], [0.302, 3.771, 15.753], [-3.343, 10.746, 15.743], [-1.518, 7.254, 15.944], [-3.657, 8.428, 17.127], [0.614, 6.092, 17.149], [-1.212, 9.591, 17.157], [-0.003, 1.452, 17.131], [-1.829, 4.924, 17.166], [-3.34, 10.743, 18.492], [-2.124, 2.612, 18.536], [-3.963, 6.101, 18.511], [0.299, 3.78, 18.505], [-1.52, 7.253, 18.556], [-0.008, 1.454, 19.828], [-1.83, 4.937, 19.872], [-3.651, 8.428, 19.81], [0.606, 6.093, 19.858], [-1.208, 9.58, 19.854], [0.292, 3.781, 21.214], [-1.513, 7.253, 21.239], [-3.341, 10.757, 21.197], [-2.128, 2.612, 21.233], [-3.958, 6.089, 21.209]]}, "structure_relaxed_in_r2scan": {"lattice_angstrom": [[3.038, 5.808, 0.0], [-6.077, 5.808, 0.0], [2.427, -0.317, 38.288]], "species": ["Ir", "Ir", "Ir", "Ir", "Ir", "Ir", "Ir", "Ir", "Ir", "Ir", "Ir", "Ir", "Ir", "Ir", "Ir", "O", "O", "O", "O", "Ga", "Ga", "O", "Ga", "O", "Ga", "Ga", "Ga", "O", "O", "O", "O", "O", "O", "Ga", "Ga", "Ga", "Ga", "Ga", "Ga", "O", "O", "O", "O", "O", "O", "O", "O", "O", "O", "O", "O", "Ga", "Ga", "Ga", "Ga", "Ga", "Ga", "O", "O", "O", "O", "O", "O", "Ga", "Ga", "Ga", "Ga", "Ga", "Ga", "O", "O", "O", "O", "O", "O", "O", "O", "O", "O", "O", "O", "Ga", "Ga", "Ga", "Ga", "Ga", "Ga", "O", "O", "O", "O", "O", "O", "Ga", "Ga", "Ga", "Ga", "Ga", "Ga", "O", "O", "O", "O", "O", "O", "O", "O", "O", "O", "O", "O", "Ga", "Ga", "Ga", "Ga", "Ga", "Ga", "O", "O", "O", "O", "O", "O", "Ga", "Ga", "Ga", "O", "Ga", "O", "Ga", "Ga", "O", "O", "O", "O", "Ir", "Ir", "Ir", "Ir", "Ir", "Ir", "Ir", "Ir", "Ir", "Ir", "Ir", "Ir", "Ir", "Ir", "Ir", "Ir", "Ir", "Ir", "Ir", "Ir", "Ir", "Ir", "Ir", "Ir", "Ir", "Ir", "Ir", "Ir", "Ir", "Ir", "Ir", "Ir", "Ir", "Ir", "Ir"], "cartesian_positions_angstrom": [[0.008, 2.928, -15.91], [-1.832, 6.439, -15.742], [-4.246, 5.23, -15.736], [-3.661, 9.901, -15.744], [0.63, 7.568, -15.757], [-0.29, 0.597, -14.401], [0.302, 5.264, -14.404], [-1.515, 8.736, -14.361], [-2.132, 4.131, -14.355], [-3.942, 7.535, -14.326], [-0.001, 2.933, -13.292], [0.674, 7.628, -13.147], [-3.712, 9.853, -13.136], [-4.306, 5.227, -13.111], [-1.764, 6.427, -13.12], [-1.639, 7.344, -11.057], [-4.432, 4.317, -11.044], [-1.614, 1.566, -11.007], [1.612, 4.283, -10.986], [-3.076, 8.654, -10.894], [-3.003, 2.996, -10.886], [-4.586, 7.45, -10.839], [-0.001, 2.926, -10.812], [-1.496, 4.203, -10.8], [1.518, 5.834, -10.007], [-4.549, 5.848, -9.962], [-1.53, 5.821, -9.958], [-0.01, 0.038, -8.965], [0.009, 5.863, -8.963], [-3.04, 5.865, -8.924], [-3.011, 8.739, -8.931], [-0.031, 8.686, -8.926], [-0.001, 2.896, -8.884], [1.539, 2.918, -7.878], [-1.541, 2.925, -7.878], [-1.522, 8.732, -7.851], [-3.043, 11.548, -7.03], [0.003, 5.73, -7.03], [-3.041, 5.735, -7.01], [1.523, 4.52, -6.975], [-1.524, 4.523, -6.972], [-4.563, 4.527, -6.956], [1.513, 7.15, -6.876], [-4.554, 7.15, -6.872], [-1.519, 7.147, -6.864], [-3.039, 5.967, -5.033], [-0.002, 0.159, -5.04], [0.001, 5.963, -5.041], [-3.038, 8.578, -4.931], [0.0, 2.77, -4.931], [0.0, 8.578, -4.931], [-1.519, 7.369, -4.864], [-4.557, 7.369, -4.864], [-1.519, 1.561, -4.864], [-3.038, 4.38, -4.054], [-3.038, 10.188, -4.054], [0.0, 4.38, -4.054], [-1.519, 4.423, -3.02], [-4.557, 4.423, -3.02], [1.519, 4.423, -3.02], [-1.519, 7.234, -2.931], [-4.557, 7.234, -2.931], [1.519, 7.234, -2.931], [0.0, 7.276, -1.897], [-3.038, 7.276, -1.897], [0.0, 1.469, -1.897], [-1.519, 4.288, -1.087], [-1.519, 10.096, -1.087], [1.519, 4.288, -1.087], [0.0, 3.079, -1.02], [-3.038, 3.079, -1.02], [-3.038, 8.886, -1.02], [0.0, 5.69, -0.913], [-3.038, 5.69, -0.913], [-3.038, 11.498, -0.913], [-1.519, 4.504, 0.913], [-4.557, 4.504, 0.913], [1.519, 4.504, 0.913], [-1.519, 7.116, 1.02], [-4.557, 7.116, 1.02], [1.519, 7.116, 1.02], [0.0, 5.907, 1.087], [-3.038, 5.907, 1.087], [0.0, 0.099, 1.087], [-1.519, 2.918, 1.897], [-1.519, 8.726, 1.897], [1.519, 2.918, 1.897], [0.0, 2.961, 2.931], [-3.038, 2.961, 2.931], [-3.038, 8.769, 2.931], [0.0, 5.772, 3.02], [-3.038, 5.772, 3.02], [-3.038, 11.58, 3.02], [1.519, 5.814, 4.054], [-1.519, 5.814, 4.054], [-4.557, 5.814, 4.054], [0.0, 2.826, 4.864], [0.0, 8.634, 4.864], [-3.038, 8.634, 4.864], [-4.557, 7.424, 4.931], [-1.519, 1.616, 4.931], [-1.519, 7.424, 4.931], [1.519, 4.228, 5.033], [-1.52, 4.231, 5.042], [-1.518, 10.036, 5.041], [-0.002, 3.046, 6.865], [-3.043, 8.85, 6.873], [-3.033, 3.043, 6.877], [-3.034, 11.474, 6.958], [0.004, 5.67, 6.974], [-3.043, 5.672, 6.977], [1.52, 4.458, 7.011], [-4.553, 4.453, 7.032], [-1.523, 4.463, 7.031], [0.002, 1.461, 7.852], [0.02, 7.268, 7.88], [-3.06, 7.275, 7.88], [-1.52, 7.296, 8.887], [-1.489, 1.507, 8.928], [-4.586, 7.262, 8.933], [1.52, 4.327, 8.926], [-1.53, 4.329, 8.965], [-1.511, 10.154, 8.967], [0.009, 4.371, 9.961], [-3.048, 10.152, 9.964], [-3.039, 4.358, 10.009], [-0.025, 5.99, 10.802], [-1.52, 7.268, 10.815], [-3.012, 8.551, 10.842], [1.482, 7.196, 10.888], [-4.522, 7.346, 10.896], [-3.133, 5.909, 10.989], [0.093, 8.627, 11.01], [2.912, 5.875, 11.046], [0.118, 2.848, 11.06], [-3.291, 10.772, 13.114], [0.244, 3.763, 13.124], [-2.194, 2.562, 13.151], [-3.884, 6.145, 13.14], [-1.519, 7.256, 13.296], [0.613, 6.059, 14.358], [-3.654, 8.463, 14.33], [-0.005, 1.454, 14.365], [-1.822, 4.926, 14.408], [-1.23, 9.593, 14.404], [-2.15, 2.622, 15.761], [-3.936, 6.097, 15.748], [0.312, 3.751, 15.746], [-3.351, 10.767, 15.739], [-1.528, 7.262, 15.914], [-3.661, 8.432, 17.103], [0.608, 6.094, 17.104], [-1.217, 9.595, 17.122], [-0.008, 1.451, 17.1], [-1.82, 4.921, 17.13], [-3.337, 10.747, 18.479], [-2.123, 2.609, 18.526], [-3.961, 6.1, 18.502], [0.302, 3.782, 18.483], [-1.52, 7.252, 18.526], [-0.008, 1.456, 19.767], [-1.833, 4.934, 19.813], [-3.65, 8.429, 19.767], [0.605, 6.091, 19.81], [-1.209, 9.581, 19.79], [0.298, 3.78, 21.188], [-1.509, 7.25, 21.19], [-3.35, 10.76, 21.162], [-2.123, 2.614, 21.192], [-3.953, 6.086, 21.17]]}}], "notes_on_the_results": {"notes": ["the valence edge is the highest level on the k-mesh, without spin–orbit coupling, so the gap and the hole barrier may be a little over this method's converged values"]}, "run_times": ["structure search with the learned potential PET-MAD, 3 runs (113 to 170 atoms): 704 to 782 s each on 16 vCPUs (AMD EPYC).", "r²SCAN relaxation (170 atoms): 290 s on 16 vCPUs (AMD EPYC).", "r²SCAN single point (170 atoms): 613 s on 16 vCPUs (AMD EPYC)."]}